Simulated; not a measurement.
{"material": "amorphous Be₂P₂O₇ on 4H-SiC", "family": "amorphous insulators on GaN and silicon carbide", "design": {"channel": "4H-SiC", "host": "P", "guest": "Be", "share": 0.5, "nitrogen": 0}, "what": "one periodic stack of amorphous Be₂P₂O₇ and 4H-SiC(0001), with two interfaces", "formula": "Be20C120H24O82P20Si120", "method": "Quenched from the melt with the learned potential PET-MAD, and partly relaxed in r²SCAN with the channel's inner planes held. The barriers use this stack's line-up, HSE06 edges for the channel, and dielectric-dependent PBE0 edges for the vibrating glass. The channel is two mirrored halves, whose backs are capped with hydrogen and face each other across a gap.", "check_against_measurements": {"summary": "Barriers for holes were compared with 18 photoemission values from three groups, mostly of simple oxides on GaN. A change of insulator within one group's values was 0.63 eV off, against 1.03 eV for predicting no change, but among the metal oxides alone it was hardly better than predicting no change. Barriers for electrons failed the same check (1.6 eV off, no better than no change), and oxynitrides, the interface's own dipole and the other properties are unchecked.", "properties": {"barrier for holes": {"bar": "missed, with an error in a change of 0.63 eV, where 0.5 was allowed and predicting no change gives 1.03", "least_change_taken_as_resolved": "0.65 eV"}}, "failed": {"barrier for electrons": "an error in a change of 1.63 eV, against a bar of 0.50 and 1.60 for predicting no change"}}, "known_limit": "Against 12 measured cases on GaN and SiC, ten of this method's conduction edges were within about 0.8 eV, as often high as low. MgO's was about 3 eV too low, and that of an oxide of Al and Ti 1.5 eV too high. So a change in the barrier for electrons between insulators was no better than predicting none.", "caveats": ["By our own rule, a cell is partly crystallised if its cations' strongest Bragg peak is over half a perfect crystal's. Glassy ones have 0.15 to 0.4 of it, and some lie between.", "The hybrid's gaps of these glasses can miss those of real films by about 2 eV either way. Silica's is 9.9 eV against a measured 8.9 (Afanas'ev and Stesmans, 2000), and MgO's barriers on GaN are 2.3 eV for holes and 0.1 for electrons, against a measured 1.2 and 2.8 (Supardan and colleagues, 2019)."], "quench_ps": 14.1, "partly_crystallised": false, "strongest_bragg_peak_of_the_cations": 0.196, "barriers_ev": {"electrons": 5.074, "holes": 1.413}, "r2scan_gap_at_one_k_point_ev": 1.788, "largest_force_left_ev_angstrom": 0.107, "structure_from_learned_potential": {"lattice_angstrom": [[9.228, 5.328, 0.0], [-9.228, 5.328, 0.0], [0.0, 0.0, 45.617]], "sites_fractional": [["Si", 0.9984, 0.5176, 0.6025], ["Si", 0.1774, 0.8401, 0.6015], ["Si", 0.9931, 0.9945, 0.6008], ["Si", 0.1608, 0.3367, 0.6009], ["Si", 0.3318, 0.6665, 0.6025], ["Si", 0.3361, 0.1778, 0.5994], ["Si", 0.5, 0.5013, 0.5985], ["Si", 0.6673, 0.8378, 0.5983], ["Si", 0.4997, 0.0087, 0.6004], ["Si", 0.661, 0.3376, 0.6], ["Si", 0.8288, 0.6689, 0.5998], ["Si", 0.8398, 0.1752, 0.6008], ["C", 0.1714, 0.6725, 0.5873], ["C", 0.3348, 0.0086, 0.5864], ["C", 0.161, 0.1665, 0.5886], ["C", 0.3314, 0.5012, 0.5878], ["C", 0.4978, 0.8368, 0.5886], ["C", 0.4993, 0.3372, 0.5842], ["C", 0.665, 0.6704, 0.5855], ["C", 0.8342, 0.0051, 0.5862], ["C", 0.6695, 0.172, 0.5882], ["C", 0.8279, 0.5029, 0.587], ["C", 0.0031, 0.8331, 0.5881], ["C", 0.9998, 0.3449, 0.5875], ["Si", 0.1677, 0.6674, 0.5459], ["Si", 0.3334, 0.0014, 0.5453], ["Si", 0.1651, 0.1662, 0.5459], ["Si", 0.3323, 0.5002, 0.5457], ["Si", 0.4988, 0.8335, 0.5459], ["Si", 0.5001, 0.3338, 0.5442], ["Si", 0.6664, 0.6668, 0.5447], ["Si", 0.834, 0.0013, 0.5451], ["Si", 0.6674, 0.1677, 0.5458], ["Si", 0.8323, 0.5004, 0.5455], ["Si", 0.0011, 0.8331, 0.5458], ["Si", 1.0, 0.336, 0.5459], ["C", 0.1667, 0.5, 0.5319], ["C", 0.3333, 0.8333, 0.5319], ["C", 0.1667, 1.0, 0.5319], ["C", 0.3333, 0.3333, 0.5319], ["C", 0.5, 0.6667, 0.5319], ["C", 0.5, 0.1667, 0.5319], ["C", 0.6667, 0.5, 0.5319], ["C", 0.8333, 0.8333, 0.5319], ["C", 0.6667, 1.0, 0.5319], ["C", 0.8333, 0.3333, 0.5319], ["C", 0.0, 0.6667, 0.5319], ["C", 0.0, 0.1667, 0.5319], ["Si", 0.1667, 0.5, 0.4904], ["Si", 0.3333, 0.8333, 0.4904], ["Si", 0.1667, 1.0, 0.4904], ["Si", 0.3333, 0.3333, 0.4904], ["Si", 0.5, 0.6667, 0.4904], ["Si", 0.5, 0.1667, 0.4904], ["Si", 0.6667, 0.5, 0.4904], ["Si", 0.8333, 0.8333, 0.4904], ["Si", 0.6667, 1.0, 0.4904], ["Si", 0.8333, 0.3333, 0.4904], ["Si", 0.0, 0.6667, 0.4904], ["Si", 0.0, 0.1667, 0.4904], ["C", 0.1667, 0.6667, 0.4765], ["C", 0.3333, 0.0, 0.4765], ["C", 0.1667, 0.1667, 0.4765], ["C", 0.3333, 0.5, 0.4765], ["C", 0.5, 0.8333, 0.4765], ["C", 0.5, 0.3333, 0.4765], ["C", 0.6667, 0.6667, 0.4765], ["C", 0.8333, 0.0, 0.4765], ["C", 0.6667, 0.1667, 0.4765], ["C", 0.8333, 0.5, 0.4765], ["C", 0.0, 0.8333, 0.4765], ["C", 0.0, 0.3333, 0.4765], ["Si", 0.1667, 0.6667, 0.4351], ["Si", 0.3333, 0.0, 0.4351], ["Si", 0.1667, 0.1667, 0.4351], ["Si", 0.3333, 0.5, 0.4351], ["Si", 0.5, 0.8333, 0.4351], ["Si", 0.5, 0.3333, 0.4351], ["Si", 0.6667, 0.6667, 0.4351], ["Si", 0.8333, 0.0, 0.4351], ["Si", 0.6667, 0.1667, 0.4351], ["Si", 0.8333, 0.5, 0.4351], ["Si", 0.0, 0.8333, 0.4351], ["Si", 0.0, 0.3333, 0.4351], ["C", 1.0, 0.5, 0.4215], ["C", 0.1667, 0.8333, 0.4215], ["C", 0.0, 0.0, 0.4215], ["C", 0.1667, 0.3333, 0.4215], ["C", 0.3333, 0.6667, 0.4215], ["C", 0.3333, 0.1667, 0.4215], ["C", 0.5, 0.5, 0.4215], ["C", 0.6667, 0.8333, 0.4215], ["C", 0.5, 1.0, 0.4215], ["C", 0.6667, 0.3333, 0.4215], ["C", 0.8333, 0.6667, 0.4215], ["C", 0.8333, 0.1667, 0.4215], ["Si", 1.0, 0.5, 0.38], ["Si", 0.1667, 0.8333, 0.38], ["Si", 0.0, 0.0, 0.38], ["Si", 0.1667, 0.3333, 0.38], ["Si", 0.3333, 0.6667, 0.38], ["Si", 0.3333, 0.1667, 0.38], ["Si", 0.5, 0.5, 0.38], ["Si", 0.6667, 0.8333, 0.38], ["Si", 0.5, 1.0, 0.38], ["Si", 0.6667, 0.3333, 0.38], ["Si", 0.8333, 0.6667, 0.38], ["Si", 0.8333, 0.1667, 0.38], ["C", 0.1667, 0.6667, 0.3661], ["C", 0.3333, 0.0, 0.3661], ["C", 0.1667, 0.1667, 0.3661], ["C", 0.3333, 0.5, 0.3661], ["C", 0.5, 0.8333, 0.3661], ["C", 0.5, 0.3333, 0.3661], ["C", 0.6667, 0.6667, 0.3661], ["C", 0.8333, 0.0, 0.3661], ["C", 0.6667, 0.1667, 0.3661], ["C", 0.8333, 0.5, 0.3661], ["C", 0.0, 0.8333, 0.3661], ["C", 0.0, 0.3333, 0.3661], ["H", 0.1667, 0.6667, 0.3427], ["H", 0.3333, 0.0, 0.3427], ["H", 0.1667, 0.1667, 0.3427], ["H", 0.3333, 0.5, 0.3427], ["H", 0.5, 0.8333, 0.3427], ["H", 0.5, 0.3333, 0.3427], ["H", 0.6667, 0.6667, 0.3427], ["H", 0.8333, 0.0, 0.3427], ["H", 0.6667, 0.1667, 0.3427], ["H", 0.8333, 0.5, 0.3427], ["H", 0.0, 0.8333, 0.3427], ["H", 0.0, 0.3333, 0.3427], ["Si", 0.0011, 0.4971, 0.9979], ["Si", 0.1675, 0.8397, 0.0015], ["Si", 0.9947, 0.9967, 0.001], ["Si", 0.1623, 0.3313, 0.9988], ["Si", 0.335, 0.668, 0.0018], ["Si", 0.3369, 0.1648, 0.0012], ["Si", 0.4988, 0.5045, 0.0008], ["Si", 0.6636, 0.8293, 0.0009], ["Si", 0.5138, 0.0061, 0.999], ["Si", 0.6698, 0.3349, 0.0002], ["Si", 0.834, 0.6633, 0.9995], ["Si", 0.8357, 0.1722, 0.0006], ["C", 0.1667, 0.6696, 0.0119], ["C", 0.34, 0.0011, 0.0133], ["C", 0.1678, 0.164, 0.0122], ["C", 0.3308, 0.4986, 0.014], ["C", 0.5013, 0.835, 0.0143], ["C", 0.4993, 0.3356, 0.0125], ["C", 0.6676, 0.6659, 0.0141], ["C", 0.8299, 0.9993, 0.0133], ["C", 0.67, 0.1703, 0.0149], ["C", 0.8364, 0.4995, 0.0134], ["C", 0.9992, 0.8331, 0.0143], ["C", 0.0016, 0.3345, 0.0146], ["Si", 0.166, 0.6667, 0.0549], ["Si", 0.335, 0.0003, 0.0554], ["Si", 0.167, 0.1664, 0.055], ["Si", 0.3325, 0.4995, 0.0554], ["Si", 0.5006, 0.8341, 0.0556], ["Si", 0.4996, 0.3338, 0.0552], ["Si", 0.6668, 0.6665, 0.0555], ["Si", 0.8323, 0.9997, 0.0553], ["Si", 0.6677, 0.1675, 0.0556], ["Si", 0.8343, 0.4994, 0.0548], ["Si", 0.9995, 0.833, 0.0556], ["Si", 0.9999, 0.3339, 0.0553], ["C", 0.1667, 0.5, 0.0689], ["C", 0.3333, 0.8333, 0.0689], ["C", 0.1667, 1.0, 0.0689], ["C", 0.3333, 0.3333, 0.0689], ["C", 0.5, 0.6667, 0.0689], ["C", 0.5, 0.1667, 0.0689], ["C", 0.6667, 0.5, 0.0689], ["C", 0.8333, 0.8333, 0.0689], ["C", 0.6667, 1.0, 0.0689], ["C", 0.8333, 0.3333, 0.0689], ["C", 0.0, 0.6667, 0.0689], ["C", 0.0, 0.1667, 0.0689], ["Si", 0.1667, 0.5, 0.1104], ["Si", 0.3333, 0.8333, 0.1104], ["Si", 0.1667, 1.0, 0.1104], ["Si", 0.3333, 0.3333, 0.1104], ["Si", 0.5, 0.6667, 0.1104], ["Si", 0.5, 0.1667, 0.1104], ["Si", 0.6667, 0.5, 0.1104], ["Si", 0.8333, 0.8333, 0.1104], ["Si", 0.6667, 1.0, 0.1104], ["Si", 0.8333, 0.3333, 0.1104], ["Si", 0.0, 0.6667, 0.1104], ["Si", 0.0, 0.1667, 0.1104], ["C", 0.1667, 0.6667, 0.1242], ["C", 0.3333, 0.0, 0.1242], ["C", 0.1667, 0.1667, 0.1242], ["C", 0.3333, 0.5, 0.1242], ["C", 0.5, 0.8333, 0.1242], ["C", 0.5, 0.3333, 0.1242], ["C", 0.6667, 0.6667, 0.1242], ["C", 0.8333, 0.0, 0.1242], ["C", 0.6667, 0.1667, 0.1242], ["C", 0.8333, 0.5, 0.1242], ["C", 0.0, 0.8333, 0.1242], ["C", 0.0, 0.3333, 0.1242], ["Si", 0.1667, 0.6667, 0.1656], ["Si", 0.3333, 0.0, 0.1656], ["Si", 0.1667, 0.1667, 0.1656], ["Si", 0.3333, 0.5, 0.1656], ["Si", 0.5, 0.8333, 0.1656], ["Si", 0.5, 0.3333, 0.1656], ["Si", 0.6667, 0.6667, 0.1656], ["Si", 0.8333, 0.0, 0.1656], ["Si", 0.6667, 0.1667, 0.1656], ["Si", 0.8333, 0.5, 0.1656], ["Si", 0.0, 0.8333, 0.1656], ["Si", 0.0, 0.3333, 0.1656], ["C", 1.0, 0.5, 0.1793], ["C", 0.1667, 0.8333, 0.1793], ["C", 0.0, 0.0, 0.1793], ["C", 0.1667, 0.3333, 0.1793], ["C", 0.3333, 0.6667, 0.1793], ["C", 0.3333, 0.1667, 0.1793], ["C", 0.5, 0.5, 0.1793], ["C", 0.6667, 0.8333, 0.1793], ["C", 0.5, 1.0, 0.1793], ["C", 0.6667, 0.3333, 0.1793], ["C", 0.8333, 0.6667, 0.1793], ["C", 0.8333, 0.1667, 0.1793], ["Si", 1.0, 0.5, 0.2208], ["Si", 0.1667, 0.8333, 0.2208], ["Si", 0.0, 0.0, 0.2208], ["Si", 0.1667, 0.3333, 0.2208], ["Si", 0.3333, 0.6667, 0.2208], ["Si", 0.3333, 0.1667, 0.2208], ["Si", 0.5, 0.5, 0.2208], ["Si", 0.6667, 0.8333, 0.2208], ["Si", 0.5, 1.0, 0.2208], ["Si", 0.6667, 0.3333, 0.2208], ["Si", 0.8333, 0.6667, 0.2208], ["Si", 0.8333, 0.1667, 0.2208], ["C", 0.1667, 0.6667, 0.2346], ["C", 0.3333, 0.0, 0.2346], ["C", 0.1667, 0.1667, 0.2346], ["C", 0.3333, 0.5, 0.2346], ["C", 0.5, 0.8333, 0.2346], ["C", 0.5, 0.3333, 0.2346], ["C", 0.6667, 0.6667, 0.2346], ["C", 0.8333, 0.0, 0.2346], ["C", 0.6667, 0.1667, 0.2346], ["C", 0.8333, 0.5, 0.2346], ["C", 0.0, 0.8333, 0.2346], ["C", 0.0, 0.3333, 0.2346], ["H", 0.1667, 0.6667, 0.2581], ["H", 0.3333, 0.0, 0.2581], ["H", 0.1667, 0.1667, 0.2581], ["H", 0.3333, 0.5, 0.2581], ["H", 0.5, 0.8333, 0.2581], ["H", 0.5, 0.3333, 0.2581], ["H", 0.6667, 0.6667, 0.2581], ["H", 0.8333, 0.0, 0.2581], ["H", 0.6667, 0.1667, 0.2581], ["H", 0.8333, 0.5, 0.2581], ["H", 0.0, 0.8333, 0.2581], ["H", 0.0, 0.3333, 0.2581], ["O", 0.212, 0.7278, 0.8045], ["O", 0.9939, 0.6643, 0.7734], ["Be", 0.0952, 0.9537, 0.8206], ["Be", 0.1554, 0.6336, 0.7205], ["O", 0.9725, 0.9846, 0.9654], ["O", 0.4906, 0.0251, 0.636], ["O", 0.3262, 0.9522, 0.9219], ["O", 0.2996, 0.5519, 0.8727], ["P", 0.0282, 0.0598, 0.7409], ["Be", 0.8342, 0.5196, 0.8866], ["O", 0.8838, 0.7001, 0.7261], ["O", 0.8392, 0.8699, 0.8634], ["O", 0.4444, 0.4335, 0.7467], ["O", 0.2444, 0.9756, 0.8122], ["O", 0.9623, 0.7994, 0.8254], ["P", 0.2496, 0.0008, 0.9429], ["O", 0.9087, 0.5677, 0.9166], ["O", 0.3262, 0.6518, 0.6388], ["P", 0.6369, 0.216, 0.8926], ["O", 0.1508, 0.044, 0.9265], ["Be", 0.6932, 0.1202, 0.9469], ["O", 0.7786, 0.8159, 0.6817], ["Be", 0.8823, 0.6751, 0.9335], ["O", 0.9066, 0.8252, 0.9207], ["O", 0.5466, 0.0236, 0.964], ["O", 0.7932, 0.2398, 0.7075], ["P", 0.3636, 0.6901, 0.6727], ["O", 0.3999, 0.9437, 0.7761], ["O", 0.5224, 0.6341, 0.7836], ["O", 0.9953, 0.5696, 0.635], ["O", 0.7515, 0.3563, 0.879], ["O", 0.2166, 0.6508, 0.7535], ["O", 0.9965, 0.7678, 0.6766], ["P", 0.0222, 0.8002, 0.7098], ["O", 0.4997, 0.6885, 0.6792], ["P", 0.8304, 0.7357, 0.8449], ["O", 0.142, 0.3317, 0.6367], ["P", 0.1161, 0.6358, 0.7778], ["Be", 0.0086, 0.3272, 0.95], ["O", 0.6888, 0.6684, 0.8288], ["Be", 0.5308, 0.2519, 0.9452], ["O", 0.8314, 0.6328, 0.8673], ["P", 0.4985, 0.3483, 0.6503], ["O", 0.6129, 0.691, 0.732], ["O", 0.0043, 0.4821, 0.7222], ["O", 0.7997, 0.9845, 0.8182], ["Be", 0.8547, 0.6387, 0.7568], ["O", 0.2226, 0.86, 0.6368], ["Be", 0.2848, 0.3419, 0.7538], ["O", 0.0028, 0.3759, 0.6731], ["O", 0.9342, 0.0771, 0.9181], ["O", 0.3595, 0.6703, 0.9655], ["Be", 0.3532, 0.6637, 0.897], ["O", 0.3576, 0.1432, 0.9609], ["O", 0.4989, 0.3602, 0.6817], ["Be", 0.5133, 0.9639, 0.7553], ["Be", 0.0091, 0.5061, 0.9256], ["Be", 0.7771, 0.105, 0.7257], ["O", 0.3968, 0.8513, 0.6747], ["Be", 0.5394, 0.5954, 0.815], ["O", 0.3605, 0.2159, 0.6347], ["P", 0.0053, 0.2479, 0.6579], ["O", 0.1755, 0.1971, 0.7406], ["O", 0.698, 0.5622, 0.7664], ["O", 0.8394, 0.1844, 0.9647], ["O", 0.1499, 0.4185, 0.8297], ["O", 0.8412, 0.474, 0.6822], ["Be", 0.6289, 0.7293, 0.7004], ["P", 0.3286, 0.9, 0.8061], ["P", 0.278, 0.4356, 0.8514], ["O", 0.6331, 0.8008, 0.9639], ["O", 0.0719, 0.0826, 0.8258], ["P", 0.249, 0.81, 0.8969], ["O", 0.1667, 0.8762, 0.9647], ["P", 0.4915, 0.6674, 0.9513], ["O", 0.5035, 0.4846, 0.6342], ["O", 0.4765, 0.6674, 0.9191], ["O", 0.8656, 0.1807, 0.6365], ["P", 0.3558, 0.9549, 0.6581], ["O", 0.5367, 0.2427, 0.9131], ["O", 0.5443, 0.1082, 0.8699], ["O", 0.7172, 0.1528, 0.9126], ["O", 0.4107, 0.4761, 0.8334], ["O", 0.0133, 0.1413, 0.676], ["O", 0.8354, 0.6621, 0.965], ["O", 0.2414, 0.6055, 0.693], ["O", 0.0382, 0.475, 0.7901], ["P", 0.9748, 0.9769, 0.9315], ["O", 0.9746, 0.223, 0.7944], ["P", 0.9013, 0.391, 0.6983], ["O", 0.9536, 0.9518, 0.6366], ["Be", 0.9364, 0.6097, 0.663], ["O", 0.3921, 0.8277, 0.8846], ["O", 0.4334, 0.9114, 0.8291], ["P", 0.7924, 0.9814, 0.851], ["O", 0.1999, 0.6674, 0.914], ["O", 0.9924, 0.3523, 0.9166], ["O", 0.6856, 0.8348, 0.6342], ["O", 0.3377, 0.0492, 0.6781], ["O", 0.1505, 0.8371, 0.8796], ["Be", 0.9045, 0.1995, 0.9019], ["Be", 0.5082, 0.9518, 0.86], ["O", 0.6301, 0.0012, 0.7366], ["P", 0.8115, 0.8238, 0.65], ["O", 0.9094, 0.0837, 0.7295], ["Be", 0.0714, 0.1641, 0.8525], ["O", 0.6322, 0.3417, 0.6355], ["O", 0.2102, 0.2883, 0.8662], ["O", 0.9883, 0.9911, 0.7715], ["O", 0.1403, 0.3188, 0.9641], ["O", 0.8077, 0.6837, 0.6363], ["O", 0.6466, 0.9345, 0.8638], ["O", 0.0128, 0.483, 0.9628], ["O", 0.2305, 0.4066, 0.7785], ["O", 0.6551, 0.3262, 0.9652], ["Be", 0.9557, 0.0642, 0.8006], ["O", 0.1505, 0.7827, 0.7177], ["P", 0.1009, 0.3716, 0.7967], ["P", 0.5691, 0.5802, 0.7568], ["O", 0.9123, 0.1314, 0.8654], ["O", 0.4944, 0.5305, 0.9638], ["O", 0.0552, 0.9589, 0.7179]]}, "structure_after_r2scan": {"lattice_angstrom": [[9.228, 5.328, 0.0], [-9.228, 5.328, 0.0], [0.0, 0.0, 45.617]], "sites_fractional": [["Si", 0.9978, 0.5128, 0.6026], ["Si", 0.1764, 0.8374, 0.6015], ["Si", 0.9926, 0.9916, 0.601], ["Si", 0.1605, 0.3342, 0.6011], ["Si", 0.3317, 0.6641, 0.6027], ["Si", 0.3359, 0.1753, 0.5996], ["Si", 0.4994, 0.4991, 0.5987], ["Si", 0.6666, 0.8354, 0.5987], ["Si", 0.499, 0.0059, 0.6007], ["Si", 0.6613, 0.3356, 0.6], ["Si", 0.8288, 0.6667, 0.5997], ["Si", 0.8396, 0.1723, 0.601], ["C", 0.1704, 0.6696, 0.5875], ["C", 0.3343, 0.0065, 0.5865], ["C", 0.1609, 0.1643, 0.5887], ["C", 0.331, 0.4992, 0.5878], ["C", 0.4977, 0.8349, 0.5886], ["C", 0.4991, 0.3353, 0.5842], ["C", 0.6642, 0.6682, 0.5855], ["C", 0.8336, 0.0026, 0.5863], ["C", 0.6692, 0.1696, 0.5885], ["C", 0.8281, 0.5008, 0.587], ["C", 0.003, 0.8312, 0.5879], ["C", 0.9994, 0.3417, 0.5874], ["Si", 0.1675, 0.6668, 0.5461], ["Si", 0.3333, 0.0011, 0.5455], ["Si", 0.165, 0.1656, 0.5461], ["Si", 0.3322, 0.4997, 0.5459], ["Si", 0.4989, 0.8332, 0.5461], ["Si", 0.5001, 0.3336, 0.5444], ["Si", 0.6661, 0.6663, 0.5449], ["Si", 0.8338, 0.0009, 0.5453], ["Si", 0.6674, 0.1673, 0.5461], ["Si", 0.8323, 0.5, 0.5457], ["Si", 0.0012, 0.8327, 0.5459], ["Si", 0.9999, 0.3355, 0.5461], ["C", 0.1667, 0.5, 0.5319], ["C", 0.3333, 0.8333, 0.5319], ["C", 0.1667, 1.0, 0.5319], ["C", 0.3333, 0.3333, 0.5319], ["C", 0.5, 0.6667, 0.5319], ["C", 0.5, 0.1667, 0.5319], ["C", 0.6667, 0.5, 0.5319], ["C", 0.8333, 0.8333, 0.5319], ["C", 0.6667, 1.0, 0.5319], ["C", 0.8333, 0.3333, 0.5319], ["C", 0.0, 0.6667, 0.5319], ["C", 0.0, 0.1667, 0.5319], ["Si", 0.1667, 0.5, 0.4904], ["Si", 0.3333, 0.8333, 0.4904], ["Si", 0.1667, 1.0, 0.4904], ["Si", 0.3333, 0.3333, 0.4904], ["Si", 0.5, 0.6667, 0.4904], ["Si", 0.5, 0.1667, 0.4904], ["Si", 0.6667, 0.5, 0.4904], ["Si", 0.8333, 0.8333, 0.4904], ["Si", 0.6667, 1.0, 0.4904], ["Si", 0.8333, 0.3333, 0.4904], ["Si", 0.0, 0.6667, 0.4904], ["Si", 0.0, 0.1667, 0.4904], ["C", 0.1667, 0.6667, 0.4765], ["C", 0.3333, 0.0, 0.4765], ["C", 0.1667, 0.1667, 0.4765], ["C", 0.3333, 0.5, 0.4765], ["C", 0.5, 0.8333, 0.4765], ["C", 0.5, 0.3333, 0.4765], ["C", 0.6667, 0.6667, 0.4765], ["C", 0.8333, 0.0, 0.4765], ["C", 0.6667, 0.1667, 0.4765], ["C", 0.8333, 0.5, 0.4765], ["C", 0.0, 0.8333, 0.4765], ["C", 0.0, 0.3333, 0.4765], ["Si", 0.1667, 0.6667, 0.4351], ["Si", 0.3333, 0.0, 0.4351], ["Si", 0.1667, 0.1667, 0.4351], ["Si", 0.3333, 0.5, 0.4351], ["Si", 0.5, 0.8333, 0.4351], ["Si", 0.5, 0.3333, 0.4351], ["Si", 0.6667, 0.6667, 0.4351], ["Si", 0.8333, 0.0, 0.4351], ["Si", 0.6667, 0.1667, 0.4351], ["Si", 0.8333, 0.5, 0.4351], ["Si", 0.0, 0.8333, 0.4351], ["Si", 0.0, 0.3333, 0.4351], ["C", 1.0, 0.5, 0.4215], ["C", 0.1667, 0.8333, 0.4215], ["C", 0.0, 0.0, 0.4215], ["C", 0.1667, 0.3333, 0.4215], ["C", 0.3333, 0.6667, 0.4215], ["C", 0.3333, 0.1667, 0.4215], ["C", 0.5, 0.5, 0.4215], ["C", 0.6667, 0.8333, 0.4215], ["C", 0.5, 1.0, 0.4215], ["C", 0.6667, 0.3333, 0.4215], ["C", 0.8333, 0.6667, 0.4215], ["C", 0.8333, 0.1667, 0.4215], ["Si", 1.0, 0.5, 0.38], ["Si", 0.1667, 0.8333, 0.38], ["Si", 0.0, 0.0, 0.38], ["Si", 0.1667, 0.3333, 0.38], ["Si", 0.3333, 0.6667, 0.38], ["Si", 0.3333, 0.1667, 0.38], ["Si", 0.5, 0.5, 0.38], ["Si", 0.6667, 0.8333, 0.38], ["Si", 0.5, 1.0, 0.38], ["Si", 0.6667, 0.3333, 0.38], ["Si", 0.8333, 0.6667, 0.38], ["Si", 0.8333, 0.1667, 0.38], ["C", 0.1667, 0.6667, 0.3661], ["C", 0.3333, 0.0, 0.3661], ["C", 0.1667, 0.1667, 0.3661], ["C", 0.3333, 0.5, 0.3661], ["C", 0.5, 0.8333, 0.3661], ["C", 0.5, 0.3333, 0.3661], ["C", 0.6667, 0.6667, 0.3661], ["C", 0.8333, 0.0, 0.3661], ["C", 0.6667, 0.1667, 0.3661], ["C", 0.8333, 0.5, 0.3661], ["C", 0.0, 0.8333, 0.3661], ["C", 0.0, 0.3333, 0.3661], ["H", 0.1667, 0.6667, 0.3427], ["H", 0.3333, 0.0, 0.3427], ["H", 0.1667, 0.1667, 0.3427], ["H", 0.3333, 0.5, 0.3427], ["H", 0.5, 0.8333, 0.3427], ["H", 0.5, 0.3333, 0.3427], ["H", 0.6667, 0.6667, 0.3427], ["H", 0.8333, 0.0, 0.3427], ["H", 0.6667, 0.1667, 0.3427], ["H", 0.8333, 0.5, 0.3427], ["H", 0.0, 0.8333, 0.3427], ["H", 0.0, 0.3333, 0.3427], ["Si", 0.0011, 0.4951, 0.9977], ["Si", 0.1668, 0.8373, 0.0015], ["Si", 0.9952, 0.995, 0.0009], ["Si", 0.1622, 0.3292, 0.9988], ["Si", 0.335, 0.6662, 0.0015], ["Si", 0.3362, 0.1623, 0.0008], ["Si", 0.4988, 0.5022, 0.0008], ["Si", 0.6637, 0.8277, 0.0008], ["Si", 0.5135, 0.0041, 0.999], ["Si", 0.6692, 0.3336, 1.0], ["Si", 0.8341, 0.6615, 0.9995], ["Si", 0.8354, 0.1703, 0.0005], ["C", 0.1669, 0.668, 0.0119], ["C", 0.3395, 0.9993, 0.0133], ["C", 0.1677, 0.1623, 0.0123], ["C", 0.3306, 0.497, 0.014], ["C", 0.5011, 0.8331, 0.0143], ["C", 0.4985, 0.3334, 0.0126], ["C", 0.6679, 0.6645, 0.0141], ["C", 0.8303, 0.9978, 0.0132], ["C", 0.6699, 0.1692, 0.0149], ["C", 0.8362, 0.4978, 0.0135], ["C", 0.9991, 0.8317, 0.0144], ["C", 0.0013, 0.3327, 0.0147], ["Si", 0.1661, 0.6664, 0.0547], ["Si", 0.3349, 1.0, 0.0551], ["Si", 0.167, 0.166, 0.0547], ["Si", 0.3323, 0.4991, 0.0552], ["Si", 0.5005, 0.8339, 0.0554], ["Si", 0.4993, 0.3334, 0.055], ["Si", 0.6669, 0.6662, 0.0553], ["Si", 0.8321, 0.9993, 0.055], ["Si", 0.6677, 0.1675, 0.0554], ["Si", 0.8342, 0.4989, 0.0547], ["Si", 0.9993, 0.8326, 0.0554], ["Si", 0.9997, 0.3335, 0.0551], ["C", 0.1667, 0.5, 0.0689], ["C", 0.3333, 0.8333, 0.0689], ["C", 0.1667, 1.0, 0.0689], ["C", 0.3333, 0.3333, 0.0689], ["C", 0.5, 0.6667, 0.0689], ["C", 0.5, 0.1667, 0.0689], ["C", 0.6667, 0.5, 0.0689], ["C", 0.8333, 0.8333, 0.0689], ["C", 0.6667, 1.0, 0.0689], ["C", 0.8333, 0.3333, 0.0689], ["C", 0.0, 0.6667, 0.0689], ["C", 0.0, 0.1667, 0.0689], ["Si", 0.1667, 0.5, 0.1104], ["Si", 0.3333, 0.8333, 0.1104], ["Si", 0.1667, 1.0, 0.1104], ["Si", 0.3333, 0.3333, 0.1104], ["Si", 0.5, 0.6667, 0.1104], ["Si", 0.5, 0.1667, 0.1104], ["Si", 0.6667, 0.5, 0.1104], ["Si", 0.8333, 0.8333, 0.1104], ["Si", 0.6667, 1.0, 0.1104], ["Si", 0.8333, 0.3333, 0.1104], ["Si", 0.0, 0.6667, 0.1104], ["Si", 0.0, 0.1667, 0.1104], ["C", 0.1667, 0.6667, 0.1242], ["C", 0.3333, 0.0, 0.1242], ["C", 0.1667, 0.1667, 0.1242], ["C", 0.3333, 0.5, 0.1242], ["C", 0.5, 0.8333, 0.1242], ["C", 0.5, 0.3333, 0.1242], ["C", 0.6667, 0.6667, 0.1242], ["C", 0.8333, 0.0, 0.1242], ["C", 0.6667, 0.1667, 0.1242], ["C", 0.8333, 0.5, 0.1242], ["C", 0.0, 0.8333, 0.1242], ["C", 0.0, 0.3333, 0.1242], ["Si", 0.1667, 0.6667, 0.1656], ["Si", 0.3333, 0.0, 0.1656], ["Si", 0.1667, 0.1667, 0.1656], ["Si", 0.3333, 0.5, 0.1656], ["Si", 0.5, 0.8333, 0.1656], ["Si", 0.5, 0.3333, 0.1656], ["Si", 0.6667, 0.6667, 0.1656], ["Si", 0.8333, 0.0, 0.1656], ["Si", 0.6667, 0.1667, 0.1656], ["Si", 0.8333, 0.5, 0.1656], ["Si", 0.0, 0.8333, 0.1656], ["Si", 0.0, 0.3333, 0.1656], ["C", 1.0, 0.5, 0.1793], ["C", 0.1667, 0.8333, 0.1793], ["C", 0.0, 0.0, 0.1793], ["C", 0.1667, 0.3333, 0.1793], ["C", 0.3333, 0.6667, 0.1793], ["C", 0.3333, 0.1667, 0.1793], ["C", 0.5, 0.5, 0.1793], ["C", 0.6667, 0.8333, 0.1793], ["C", 0.5, 1.0, 0.1793], ["C", 0.6667, 0.3333, 0.1793], ["C", 0.8333, 0.6667, 0.1793], ["C", 0.8333, 0.1667, 0.1793], ["Si", 1.0, 0.5, 0.2208], ["Si", 0.1667, 0.8333, 0.2208], ["Si", 0.0, 0.0, 0.2208], ["Si", 0.1667, 0.3333, 0.2208], ["Si", 0.3333, 0.6667, 0.2208], ["Si", 0.3333, 0.1667, 0.2208], ["Si", 0.5, 0.5, 0.2208], ["Si", 0.6667, 0.8333, 0.2208], ["Si", 0.5, 1.0, 0.2208], ["Si", 0.6667, 0.3333, 0.2208], ["Si", 0.8333, 0.6667, 0.2208], ["Si", 0.8333, 0.1667, 0.2208], ["C", 0.1667, 0.6667, 0.2346], ["C", 0.3333, 0.0, 0.2346], ["C", 0.1667, 0.1667, 0.2346], ["C", 0.3333, 0.5, 0.2346], ["C", 0.5, 0.8333, 0.2346], ["C", 0.5, 0.3333, 0.2346], ["C", 0.6667, 0.6667, 0.2346], ["C", 0.8333, 0.0, 0.2346], ["C", 0.6667, 0.1667, 0.2346], ["C", 0.8333, 0.5, 0.2346], ["C", 0.0, 0.8333, 0.2346], ["C", 0.0, 0.3333, 0.2346], ["H", 0.1667, 0.6667, 0.2581], ["H", 0.3333, 0.0, 0.2581], ["H", 0.1667, 0.1667, 0.2581], ["H", 0.3333, 0.5, 0.2581], ["H", 0.5, 0.8333, 0.2581], ["H", 0.5, 0.3333, 0.2581], ["H", 0.6667, 0.6667, 0.2581], ["H", 0.8333, 0.0, 0.2581], ["H", 0.6667, 0.1667, 0.2581], ["H", 0.8333, 0.5, 0.2581], ["H", 0.0, 0.8333, 0.2581], ["H", 0.0, 0.3333, 0.2581], ["O", 0.2174, 0.7127, 0.805], ["O", 0.9968, 0.6465, 0.7744], ["Be", 0.1003, 0.9368, 0.8228], ["Be", 0.1569, 0.6215, 0.7211], ["O", 0.9744, 0.9796, 0.9653], ["O", 0.4883, 0.0199, 0.6363], ["O", 0.327, 0.9414, 0.9227], ["O", 0.3077, 0.5398, 0.8724], ["P", 0.025, 0.0417, 0.741], ["Be", 0.8296, 0.5084, 0.8873], ["O", 0.8854, 0.6818, 0.7267], ["O", 0.8422, 0.8622, 0.8641], ["O", 0.4464, 0.4052, 0.7467], ["O", 0.2494, 0.9587, 0.8141], ["O", 0.9667, 0.7829, 0.8279], ["P", 0.2506, 0.9935, 0.9427], ["O", 0.9092, 0.5605, 0.9168], ["O", 0.3309, 0.6487, 0.6388], ["P", 0.6338, 0.205, 0.8927], ["O", 0.1508, 0.0351, 0.926], ["Be", 0.6934, 0.1135, 0.9467], ["O", 0.7792, 0.805, 0.6817], ["Be", 0.8823, 0.6681, 0.9335], ["O", 0.9061, 0.8181, 0.921], ["O", 0.5476, 0.0213, 0.9642], ["O", 0.7936, 0.2246, 0.7096], ["P", 0.3641, 0.6845, 0.6729], ["O", 0.4025, 0.9306, 0.7766], ["O", 0.5263, 0.6099, 0.7827], ["O", 0.9917, 0.5551, 0.6357], ["O", 0.7488, 0.3459, 0.8794], ["O", 0.2215, 0.6383, 0.7537], ["O", 0.9961, 0.7491, 0.6773], ["P", 0.0225, 0.7837, 0.7105], ["O", 0.5009, 0.6858, 0.68], ["P", 0.8304, 0.7255, 0.8459], ["O", 0.1413, 0.3283, 0.6369], ["P", 0.1212, 0.621, 0.7784], ["Be", 0.0085, 0.3237, 0.9499], ["O", 0.6938, 0.6662, 0.8284], ["Be", 0.5299, 0.2473, 0.9451], ["O", 0.8176, 0.6196, 0.8692], ["P", 0.4994, 0.3455, 0.6505], ["O", 0.6137, 0.6608, 0.7311], ["O", 0.005, 0.4697, 0.7233], ["O", 0.8037, 0.9757, 0.8186], ["Be", 0.858, 0.6178, 0.7572], ["O", 0.2212, 0.854, 0.6368], ["Be", 0.2863, 0.3219, 0.7536], ["O", 0.0023, 0.364, 0.6747], ["O", 0.9346, 0.0709, 0.9187], ["O", 0.3614, 0.6682, 0.9653], ["Be", 0.3651, 0.6554, 0.8956], ["O", 0.3561, 0.138, 0.9608], ["O", 0.5027, 0.3579, 0.6819], ["Be", 0.5089, 0.9409, 0.7545], ["Be", 0.0167, 0.5052, 0.9248], ["Be", 0.7703, 0.0813, 0.7258], ["O", 0.3945, 0.8448, 0.6747], ["Be", 0.546, 0.5795, 0.8143], ["O", 0.3615, 0.213, 0.635], ["P", 0.0062, 0.2407, 0.6583], ["O", 0.1702, 0.1806, 0.7402], ["O", 0.7004, 0.5355, 0.7663], ["O", 0.8395, 0.1819, 0.9647], ["O", 0.1584, 0.4006, 0.8297], ["O", 0.8379, 0.4557, 0.6835], ["Be", 0.6292, 0.716, 0.7009], ["P", 0.3339, 0.8847, 0.8067], ["P", 0.2875, 0.4219, 0.8514], ["O", 0.6337, 0.7982, 0.9639], ["O", 0.0756, 0.0656, 0.8268], ["P", 0.2483, 0.7965, 0.8973], ["O", 0.1649, 0.8713, 0.9649], ["P", 0.493, 0.6642, 0.9513], ["O", 0.5028, 0.4813, 0.6345], ["O", 0.4815, 0.662, 0.9191], ["O", 0.8668, 0.1767, 0.6367], ["P", 0.3536, 0.9488, 0.6584], ["O", 0.5335, 0.2316, 0.9132], ["O", 0.5408, 0.0962, 0.8702], ["O", 0.7147, 0.1437, 0.9128], ["O", 0.4204, 0.4618, 0.8336], ["O", 0.0151, 0.1322, 0.6756], ["O", 0.8355, 0.6567, 0.9651], ["O", 0.2384, 0.5961, 0.6921], ["O", 0.0471, 0.4606, 0.7905], ["P", 0.9761, 0.9702, 0.9315], ["O", 0.9832, 0.2082, 0.7943], ["P", 0.8998, 0.3757, 0.7001], ["O", 0.9519, 0.9456, 0.6366], ["Be", 0.9378, 0.5914, 0.6647], ["O", 0.3916, 0.8149, 0.885], ["O", 0.4401, 0.8946, 0.8292], ["P", 0.7975, 0.9744, 0.8514], ["O", 0.1961, 0.6545, 0.9145], ["O", 0.995, 0.3469, 0.9164], ["O", 0.6849, 0.8317, 0.6346], ["O", 0.3344, 0.0421, 0.6784], ["O", 0.1507, 0.8262, 0.8803], ["Be", 0.9126, 0.195, 0.9012], ["Be", 0.5128, 0.9431, 0.86], ["O", 0.6207, 0.9723, 0.7346], ["P", 0.81, 0.8179, 0.65], ["O", 0.9025, 0.0592, 0.7295], ["Be", 0.0787, 0.1539, 0.8526], ["O", 0.6328, 0.3394, 0.6356], ["O", 0.2196, 0.2756, 0.8668], ["O", 0.9888, 0.9742, 0.7717], ["O", 0.1401, 0.3154, 0.9643], ["O", 0.8064, 0.6799, 0.636], ["O", 0.6539, 0.9319, 0.8649], ["O", 0.0142, 0.4796, 0.9628], ["O", 0.2385, 0.3923, 0.7782], ["O", 0.6531, 0.325, 0.9651], ["Be", 0.961, 0.0487, 0.8009], ["O", 0.153, 0.7703, 0.7183], ["P", 0.1095, 0.3568, 0.7965], ["P", 0.5714, 0.5524, 0.7563], ["O", 0.9204, 0.1254, 0.8655], ["O", 0.4945, 0.5276, 0.964], ["O", 0.0523, 0.9411, 0.718]]}, "definitions": "The barrier for holes is the channel's valence edge less the insulator's, and that for electrons is the insulator's conduction edge less the channel's. By our own rule, the glass's valence edge passes over one filled level for every 20 anions, which in oxides usually puts it 0.2 to 0.7 eV under the highest, and with nitrogen can put it further. Its conduction edge passes over up to as many empty levels that are spread over fewer than ten atoms.", "run_times": ["r²SCAN and HSE06 on the channel's crystal (8 atoms): 8 s on 16 vCPUs (Intel Xeon).", "melt, quench and vibrations of the glass with PET-MAD, 6 runs (121 atoms): 2,097 to 3,179 s each on 4 vCPUs (AMD EPYC).", "r²SCAN relaxation of the glass in the DFT code, 6 runs (121 atoms): 246 to 462 s each on 16 vCPUs (Intel Xeon).", "levels of the glass in the DFT code, once with HSE06 and twice with dielectric-dependent PBE0, 6 runs (121 atoms): 298 to 713 s each on 16 vCPUs (Intel Xeon).", "melt and quench of the insulator on the channel with PET-MAD, 10 runs (290 atoms): 1,028 to 1,959 s each on 16 vCPUs (AMD EPYC, Intel Xeon).", "r²SCAN relaxation of the stack in the DFT code, 10 runs (386 atoms): 204 to 654 s each on 16 vCPUs (Intel Xeon)."]}